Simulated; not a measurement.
{"formula": "PdCr(NH3)4O4", "space_group": "I4_1/amd", "property": "spin–orbit splittings at the band edges", "method": {"name": "r²SCAN with spin–orbit coupling", "program": "dft", "known_error": "In our tests on 11 semiconductors with no atom heavier than tellurium, r²SCAN's split-off energies were typically 5% under the measured ones (in Carrier and Wei, arXiv:cond-mat/0403409), while its gaps are usually too narrow, and its spin splittings have had only one test against measurement (Sakano et al., arXiv:1205.3005)."}, "notes": ["The bands, and so the gap, were made self-consistent with spin–orbit coupling, with no atom moved.", "The crystal has an inversion, which with time reversal keeps every level twofold, so no band's spins are split.", "Coordinates of k are in the reciprocal axes of the conventional cell.", "The remaining notes are on the crystal's structure and ground state.", "In a chromate or an alkali metal's vanadate, the gap in r²SCAN+rVV10 can be too wide, as four were by 15 to 23% in our tests."], "structure": {"origin_choice": 2, "cell": {"a": 7.256, "c": 15.15}, "sites": [["Pd", "4a", 0, 0.75, 0.125], ["Cr", "4b", 0, 0.25, 0.375], ["O", "16h", 0, 0.0646, 0.3127], ["N", "16h", 0, 0.031, 0.1265], ["H", "16h", 0, 0.0674, 0.1922], ["H", "32i", 0.1142, 0.0889, 0.0977]], "relaxed_in": "r²SCAN+rVV10", "starting_structure": "a measured one from the Crystallography Open Database"}, "values": {"r²SCAN_gap_without_the_coupling_eV": 2.7, "r²SCAN_gap_with_the_coupling_eV": 2.64, "valence_top_at": "near k = (0.33, 0.33, 0)", "conduction_bottom_at": "near k = (0.03, 0, 0.53)", "valence_spin_splitting_meV": 0, "valence_spin_splitting_coefficient_α_eV_Å": 0, "conduction_spin_splitting_meV": 0, "conduction_spin_splitting_coefficient_α_eV_Å": 0}, "ground_state": {"method": "r²SCAN+rVV10", "program": "dft", "energy_above_hull_meV_per_atom": 60, "magnetic_order": "none"}, "notes_on_the_results": {"notes": ["Without the coupling, neither edge is a threefold level that lies clear of the other bands, so no split-off energy is given."]}, "run_times": {"this_property": ["r²SCAN single point (44 atoms, 32 k-points): 14 s on 4 vCPUs (AMD EPYC).", "r²SCAN single point (44 atoms, 5×5×5 k-mesh): 10 s on 16 vCPUs (AMD EPYC).", "r²SCAN single point with band energies, 2 runs (44 atoms, 32 k-points): 8 s (bands at 26 k-points) and 12 s (bands at 42 k-points) on 16 vCPUs (AMD EPYC).", "r²SCAN+SOC single point with band energies (44 atoms, 32 k-points, with a search for the band edges over many further k-points): 23 s on 16 vCPUs (AMD EPYC).", "Together these used 15 vCPU-minutes."]}}